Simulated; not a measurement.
{"series": "the reactions of one O vacancy (at O108, a vacancy of O) in a stack of amorphous HfO₂ on amorphous InGaZn₄O₇, by the reagent", "what_changes": "the reagent", "about": "These values are gathered from the members' own records, and the series may have further members that aren't given here. A pair of members is compared in the methods that have both. The methods disagree on it if two put it in opposite orders, each by more than any stated margin, and it's otherwise too close to tell if one is within that margin. Signs are counted likewise. A percentage is null where the mean size is within the margin. Agreement between methods doesn't show that they're right.", "quantities": [{"quantity": "the reaction energy, in eV", "methods_and_checks": ["Plane-wave PAW DFT, with waves that fade out about a cutoff of 510 eV and end at 561, the one k-point (¼, ¼, ¼) and 0.01 eV of Gaussian smearing. A learned potential proposed each route, and r²SCAN and HSE06 each relaxed its ends and its elastic band, unless a member's note says otherwise. The other hybrids are single points on HSE06's path, and the other functionals on r²SCAN's. Each member has its own lowest route, so the partner atoms can differ, as well as what the series changes. A route has a start and an end. Each is this route's own local minimum, with the reactants or the products side by side, and their lowest form can lie well under it. Against 10 measured activation energies of H₂'s reaction with dangling bonds and of the H's loss, with zero-point terms, HSE06 was 0.35 eV off on average (16% of their size). That missed our marks, but beat predicting no change between like cases. The others' mean misses were: HISS 0.36 eV (17%), r²SCAN 0.39 eV (18%). At the Si and Ge of a channel, its barriers counted from H₂ in the gas were on average 0.33 eV too low (21%), and its energies to free an H atom 0.48 eV too high (18%). Some of the measured barriers count from H₂ dissolved in the oxide, which could move that first error by 0.1 eV (6%) either way. Those are all in Si, SiGe, SiC or SiO₂, and no other material's, passivant's or step's energy was checked."], "members": [{"member": "H that leaves", "note": "The step is H in the O vacancy → the vacancy + H on a nearby anion, in a cell of charge +1. The hybrids' values are single points on r²SCAN's path. In r²SCAN another route's end, with the products placed otherwise, lies 0.21 eV under this one's, so the barrier from there is that much higher.", "HSE06": -0.44, "HISS": -0.35, "r²SCAN": -0.36}, {"member": "a proton that strips its H", "note": "The step is H in the O vacancy + H on a nearby anion → the vacancy + H₂, in a cell of charge +2. In HSE06 O237 has left its own site at the end, and lies 0.5 Å from the vacancy's. So the vacancy has moved, and the energies that use the end include that move. In r²SCAN another route's end, with the products placed otherwise, lies 0.09 eV under this one's, so the barrier from there is that much higher. The two paths differ in whether Hf179–H264 changes, so some of the functionals' spread may come from that.", "HSE06": 0.43, "HISS": 0.43, "r²SCAN": 0.34}], "agreement": {"margin": 0.05, "all methods": {"on_each_member's_sign": {"agree": 2, "disagree": 0}, "on_each_pair's_order": {"agree": 1, "disagree": 0}}, "HISS against HSE06": {"on_each_member's_sign": {"agree": 2, "disagree": 0}, "on_each_pair's_order": {"agree": 1, "disagree": 0}, "mean_difference": 0.045, "mean_absolute_difference_as_percent_of_the_mean_size": 10.3, "mean_absolute_difference_in_changes_between_members_as_percent_of_their_mean_size": 10.3}, "r²SCAN against HSE06": {"on_each_member's_sign": {"agree": 2, "disagree": 0}, "on_each_pair's_order": {"agree": 1, "disagree": 0}, "mean_difference": -0.005, "mean_absolute_difference_as_percent_of_the_mean_size": 19.5, "mean_absolute_difference_in_changes_between_members_as_percent_of_their_mean_size": 19.5}}}]}